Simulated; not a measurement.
{"formula": "Cu3AsS4", "space_group": "Pmn2_1", "property": "point defect", "of": {"defect": "S vacancy", "site": ["S", "4b", 0.2489, 0.6626, 0.3747]}, "method": {"name": "HSE06 supercell at one k-point, with the atoms held where r²SCAN left them after a search in PBEsol, and corrected for its size", "program": "VASP 6.6.1, with our DFT code for the band gap and the permittivities, and pydefect 0.10.1 for the correction", "known_error": "Seven anion vacancies' levels were 0.5 eV from measured ones on average."}, "notes": ["VASP then ran HSE06 on one of the defect's structures and on the perfect cell, with the atoms held. Those are the states that were stable in r²SCAN or might become so, and the hybrid hasn't tested any other charge. The valence-band top is the perfect cell's highest level, moved by r²SCAN's step from its k-point to the true top, and the gap of 0.9 eV is HSE06's by our DFT code.", "The remaining notes are on the crystal's structure and ground state.", "r²SCAN puts Cu's and Ag's filled d levels too high, so such a compound's gap is typically 0.6 to 1.1 eV too narrow, and can close."], "caution": "Some of these results are doubtful; see the notes after them.", "values": {"host_band_gap_eV": 0.94, "stable_charges": [0], "further_charges_may_be_stable": true, "transition_levels": []}, "structure": {"cell": {"a": 7.373, "b": 6.407, "c": 6.127}, "sites": [["Cu", "2a", 0, 0.1595, 0], ["Cu", "4b", 0.2494, 0.3285, 0.5047], ["As", "2a", 0, 0.83, 0.498], ["S", "2a", 0, 0.1575, 0.3719], ["S", "2a", 0, 0.8268, 0.8646], ["S", "4b", 0.2489, 0.6626, 0.3747]], "relaxed_in": "r²SCAN", "starting_structure": "a measured one from the Crystallography Open Database"}, "ground_state": {"method": "r²SCAN", "program": "our DFT code", "energy_above_hull_meV_per_atom": 24, "magnetic_order": "none"}, "notes_on_the_results": {"notes": ["Charges from +2 to 0 were calculated, in a supercell of 64 atoms whose images lie 11.5 Å apart. There, at one mean-value k-point, away from Γ, VASP relaxed eight defect structures with PBEsol, and then, with r²SCAN, the best at each charge that the defect held. A relaxation stops, often at its first step in the second functional, once it is predicted to gain under 4 meV more in the first or 8 meV in the second, and that gain is counted. One that runs out of steps may have up to 50 meV left. The size correction (after Kumagai and Oba) uses a static permittivity of 13.2 to 14.4 by axis, from our DFT code's perturbation theory with r²SCAN. That functional gives this crystal a direct gap of only 0.16 eV, so the permittivity is a rough one, from a coarse k-mesh that avoids the points of high symmetry. Of three sites it is on the one that is lowest at a charge of +2, by 0.01 and 0.21 eV in PBEsol. Its other charges were started only there, and on another site its levels may differ.", "The defect is neutral at every Fermi level, with no level found in the gap. No positive state was found to be stable in the gap. No negative state was found to be stable in the gap.", "Counting from the valence-band top, the study from r²SCAN's energies, in the same gap, has no level in the gap.", "At a charge of 0, its nearest As (at first 2.26 Å away) moves about 0.3 Å inwards, and its 3 nearest Cu (at first 2.27 to 2.31 Å away) move about 0.6 Å outwards.", "No run was made at a negative charge, since the search stops where PBEsol shows no level of the defect's own for more electrons, so such a state isn't ruled out.", "Another form of this crystal is 2 meV per atom lower, so this one may be unstable to a distortion that this supercell can't hold."]}, "run_times": {"this_property": ["Our DFT code, r²SCAN single point (16 atoms, 36 k-points): 14 s on 4 vCPUs (AMD EPYC).", "Our DFT code, HSE06 single point with band energies, 2 runs (16 atoms, 54 k-points): 2.5 min (bands at 2 k-points) and 2.8 min (bands at 4 k-points) on 16 vCPUs (AMD EPYC).", "Our DFT code, HSE06 single point (16 atoms, 54 k-points): 87 s on 16 vCPUs (AMD EPYC).", "Our DFT code, r²SCAN single point with band energies (16 atoms, 64 k-points, bands at 4 k-points): 14 s on 4 vCPUs (AMD EPYC).", "Our DFT code, r²SCAN DFPT permittivity and Born charges with their ground state (16 atoms, 36 k-points): 4.2 min on 16 vCPUs (AMD EPYC).", "Our DFT code, r²SCAN DFPT Γ-point phonons with their ground state (16 atoms, 36 k-points): 45 min on 16 vCPUs (AMD EPYC).", "pydefect, finite-size charge corrections, 5 runs: 2 to 3 s each on 4 vCPUs (AMD EPYC), summing to 13 s.", "Its runs, timed or not, include those on the perfect crystal, and the semilocal search for the defect's structures."]}}